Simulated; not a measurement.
{"formula": "Cs2Cu2USe4", "space_group": "C2/m", "property": "band gap", "method": {"name": "HSE06, without phonons or spin–orbit coupling", "program": "our DFT code", "known_error": "We have no test on such magnets, and in our tests on four magnetic dioxides of actinides HSE06 missed the measured gap by 0.3 eV on average."}, "notes": ["Whether the gap is direct is judged in the zone of the magnetic cell, which is twice as large as the crystal's primitive cell and folds its bands.", "HSE06 with spin–orbit coupling isn't set up here for magnets.", "Spin–orbit coupling, which is left out, splits a partly filled f shell, and may change this gap markedly.", "The remaining notes are on the crystal's structure and ground state.", "A partly filled 5f shell has several states in r²SCAN, and a calculation can end in one that is up to 0.1 eV per atom above the lowest, with another gap and another ranking of the magnetic orders.", "The ground state's moments on uranium are the spins alone, without the orbital moments that spin–orbit coupling brings. The real moments on uranium, and their order, may be quite different, or they may vanish.", "r²SCAN puts the filled 5f levels of uranium too high and the empty ones too low, so the real gap may be much wider than r²SCAN's.", "r²SCAN+rVV10 can choose the wrong magnetic order, or give one to a crystal that really has none."], "structure": {"cell": {"a": 15.009, "b": 4.15, "c": 8.351, "beta": 108.12}, "sites": [["Cs", "4i", 0.1394, 0, 0.5602], ["Cu", "4i", 0.3216, 0, 0.0168], ["U", "2a", 0, 0, 0], ["Se", "4i", 0.1957, 0, 0.1551], ["Se", "4i", 0.4781, 0, 0.2234]], "relaxed_in": "r²SCAN+rVV10", "starting_structure": "a calculated one, made by putting other elements into a structure from the Materials Project or the Crystallography Open Database and relaxing it with the learned potential PET-OMat"}, "values": {"band_gap_eV": 1.81, "gap_type": "direct", "least_direct_gap_eV": 1.81, "band_gap_with_spin_orbit_eV": null}, "ground_state": {"method": "r²SCAN+rVV10", "program": "our DFT code", "energy_above_hull_meV_per_atom": 0, "band_gap_eV": 0.53, "magnetic_order": "antiferromagnetic"}, "repeats": [{"of": "relaxation and ground state", "report": ["Where the record gives no value, any figure that this repeat has for it isn't a value either.", "VASP relaxed Cs₂Cu₂USe₄ again in r²SCAN+rVV10, from our DFT code's structure but with its own starting spins, with VASP's own PAW files and energies of the elements. Our DFT code's values are in brackets.", "It has space group C2/m, with a = 15.008 Å (15.009 Å), b = 4.154 Å (4.150 Å), c = 8.353 Å (8.351 Å), β = 108.10° (108.12°), and no atom shifted by more than 0.005 Å within the cell.", "Formation energy: −1.196 eV per atom (−1.190).", "Volume: 27.50 Å³ per atom (27.47).", "Gap in HSE06: 1.68 eV (1.81).", "Gap in r²SCAN+rVV10: 0.43 eV (0.53).", "Net moment: 2.00 μB per formula unit (0.00).", "Largest site moment: 2.03 μB (2.05).", "Magnetism: undecided, since the lowest states are too close to rank with confidence. One has opposed spins and no net moment, and the results here are for another, which is ferromagnetic, with a net moment of 2.00 μB per formula unit (μ₀M = 0.094 T). The moments within atomic spheres, whose radii are about 0.4 of each atom's shortest bond and so grow with it, are Cu −0.04, U 2.03, Se1 −0.04, Se2 −0.03 μB.", "No state is clearly lower than this one, of those found from nine collinear starts. On the structure relaxed from parallel spins, rougher runs with fewer k-points give the states these energies in meV per U, by the share of U–U pairs that are opposed: none at 4.15 Å, all at 7.79 Å and all at 8.35 Å, −2.3; none at 4.15 Å, all at 7.79 Å and none at 8.35 Å, −1.6; parallel, 0; half at 4.15 Å, 3/4 at 7.79 Å and half at 8.35 Å, +4.4; all at 4.15 Å, half at 7.79 Å and all at 8.35 Å, +12.6. With the full k-points, and relaxed only where that promised a gain, the best other state lies 2.9 meV per U lower. That is within these runs' error, and here parallel spins are shown. The gap depends on the order: in r²SCAN+rVV10 and on the same k-points, the other state, with opposed spins and no net moment, has a gap that is 0.08 eV wider. The list leaves out further states, from +12.9 up."], "run_times": {"this_calculation": ["The learned potential PET-OMat, finite-difference Hessian to precondition DFT's relaxation, 2 runs (9 atoms): 6 to 15 s each on 4 vCPUs."]}}], "run_times": {"this_property": ["Our DFT code, HSE06 single point with band energies, 2 runs (18 atoms, 24 k-points, bands at 5 k-points, spin-polarised): 17 min to 2.4 h each on 32 vCPUs (Intel Xeon).", "Our DFT code, PBEsol+U single point, 2 runs (18 atoms, 12 k-points, spin-polarised): 48 s to 1.7 min each on 4 vCPUs (Intel Xeon).", "Our DFT code, PBEsol+U single point (18 atoms, 12 k-points, spin-polarised): 57 s on 16 vCPUs (AMD EPYC).", "Our DFT code, PBEsol+U search for the lowest filling of the orbitals (18 atoms, 12 k-points, spin-polarised, light settings): 12 min on 4 vCPUs (Intel Xeon).", "Together these used 88 vCPU-hours."]}}